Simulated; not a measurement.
{"formula": "Cs3B6H12S4Br", "space_group": "P6_3mc", "property": "dielectric response", "method": {"name": "r²SCAN perturbation theory, at 0 K", "program": "dft", "known_error": "In our tests against measurements, in r²SCAN, electronic permittivities of main-group and closed-shell compounds were typically 4% too high (65 crystals), and static ones under 20 were 4% off (85, mostly measured at room temperature)."}, "notes": ["Harmonic stretches of bonds to H lie several per cent above the real ones.", "The indices and the reflectance, at normal incidence, hold well below the gap and above the vibrations, and the polarisability is by Clausius and Mossotti's relation. A single permittivity is a mean over directions, and the single index and the reflectance follow from the mean electronic permittivity. The principal indices are listed lowest first, and the birefringence is their spread.", "Tensors have x along a and y in the plane of a and b, and a Born tensor is that of the atom at its site's listed position, with a row for each direction of the field. An element's sites are numbered in the structure's order.", "The listed frequencies are harmonic, at Γ and transverse, with each degenerate set given once. Stability away from Γ wasn't calculated.", "The static permittivity is for a cell that keeps its shape, so it leaves out any part from a piezoelectric strain.", "The remaining notes are on the crystal's structure and ground state.", "The gap in r²SCAN is typically 20 to 30% too narrow, by our tests."], "structure": {"cell": {"a": 10.479, "c": 8.735}, "sites": [["Cs", "6c", 0.159, 0.841, 0], ["B", "6c", 0.2349, 0.7651, 0.3727], ["B", "6c", 0.432, 0.568, 0.662], ["H", "6c", 0.4297, 0.5703, 0.8003], ["H", "6c", 0.4939, 0.5061, 0.6113], ["H", "12d", 0.1089, 0.4107, 0.329], ["S", "2b", "1/3", "2/3", 0.2904], ["S", "6c", 0.2311, 0.7689, 0.5925], ["Br", "2a", 0, 0, 0.2528]], "relaxed_in": "r²SCAN", "starting_structure": "a calculated one from the Materials Project"}, "values": {"static_permittivity": 5.5, "electronic_permittivity": 2.94, "ionic_permittivity": 2.57, "refractive_index": 1.71, "principal_refractive_indices": [1.713, 1.713, 1.716], "birefringence": 0.004, "reflectance_below_the_gap": 0.069, "electronic_polarisability_Å3_per_formula_unit": 38.9, "static_permittivity_tensor": [[5.64, 0, 0], [0, 5.64, 0], [0, 0, 5.24]], "electronic_permittivity_tensor": [[2.93, 0, 0], [0, 2.93, 0], [0, 0, 2.95]], "born_charges_e": [{"site": "Cs", "mean": 1.38, "tensor": [[1.3, 0.08, 0], [0.08, 1.39, 0], [0, 0, 1.44]]}, {"site": "B1", "mean": 0.62, "tensor": [[0.66, -0.3, -0.08], [-0.3, 0.31, 0.05], [-0.08, 0.04, 0.89]]}, {"site": "B2", "mean": 0.66, "tensor": [[0.7, 0.17, 0.28], [0.17, 0.89, -0.16], [0.26, -0.15, 0.37]]}, {"site": "H1", "mean": -0.35, "tensor": [[-0.18, -0.06, -0.15], [-0.06, -0.25, 0.08], [-0.03, 0.02, -0.62]]}, {"site": "H2", "mean": -0.34, "tensor": [[-0.53, 0.15, 0.11], [0.15, -0.36, -0.06], [0.02, -0.01, -0.13]]}, {"site": "H3", "mean": -0.34, "tensor": [[-0.32, -0.18, -0.08], [-0.24, -0.37, -0.07], [-0.13, -0.08, -0.32]]}, {"site": "S1", "mean": -0.61, "tensor": [[-0.54, 0, 0], [0, -0.54, 0], [0, 0, -0.76]]}, {"site": "S2", "mean": -0.65, "tensor": [[-0.7, 0.06, 0.04], [0.06, -0.63, -0.03], [0.03, -0.02, -0.61]]}, {"site": "Br", "mean": -1.29, "tensor": [[-1.28, 0, 0], [0, -1.28, 0], [0, 0, -1.32]]}], "infrared_active_frequencies_cm-1": [41, 49, 63, 64, 65, 79, 81, 97, 199, 222, 257, 258, 318, 323, 389, 544, 545, 567, 588, 628, 630, 633, 691, 775, 783, 964, 1009, 1036, 1084, 1092, 1107, 1115, 1143, 1148, 2442, 2451, 2471, 2482, 2497, 2502, 2528], "permittivity_that_each_adds": [0.01, 0.04, 0.0, 1.26, 0.03, 0.69, 0.4, 0.0, 0.0, 0.0, 0.02, 0.01, 0.0, 0.0, 0.0, 0.0, 0.0, 0.0, 0.0, 0.0, 0.01, 0.01, 0.0, 0.0, 0.0, 0.0, 0.0, 0.0, 0.04, 0.01, 0.0, 0.0, 0.01, 0.0, 0.01, 0.01, 0.01, 0.0, 0.0, 0.0, 0.0], "other_optical_frequencies_cm-1": [40, 41, 43, 45, 47, 48, 58, 59, 72, 74, 81, 85, 90, 100, 203, 211, 221, 226, 260, 261, 314, 320, 390, 542, 547, 566, 587, 625, 626, 626, 633, 640, 688, 690, 692, 775, 783, 911, 917, 958, 964, 965, 1010, 1032, 1036, 1036, 1088, 1097, 1107, 1112, 1147, 1148, 2444, 2455, 2470, 2481, 2494, 2510, 2525, 2525, 2529], "highest_polar_longitudinal_frequency_cm-1": 2532}, "ground_state": {"method": "r²SCAN", "program": "dft", "energy_above_hull_meV_per_atom": 0, "magnetic_order": "none"}, "notes_on_the_results": {"notes": ["Of the 2.57 that the ions add to the mean permittivity, 1.26 comes from the vibration at 64 cm⁻¹ (kinetic energy 39% S, 39% Cs and 18% B), 0.69 from that at 79 cm⁻¹ (42% Cs, 27% Br and 20% S) and 0.40 from that at 81 cm⁻¹ (78% Br and 19% Cs). The polar vibrations' mean frequency, weighted by what each adds and taken over inverse squares, is 72 cm⁻¹.", "The lowest optical vibration's kinetic energy is 100% Cs, and the highest one's 89% H and 11% B."]}, "run_times": {"this_property": ["r²SCAN DFPT Γ-point phonons, permittivity and Born charges with their ground state (52 atoms, 3×3×3 k-mesh, further k-points of its own for the field's response): 3.8 min on 16 vCPUs (Intel Xeon)."]}}